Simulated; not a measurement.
{"formula": "Y3Zn3Ga2", "space_group": "Cmcm", "property": "optical response and colour of a metal", "method": {"name": "r²SCAN", "program": "dft", "known_error": "In our tests on 21 metals, its reflectance near 633 nm missed the measured one by 4 percentage points in the median, but by 19 to 28 in copper, TiN and AuAl₂, and in an earlier test by 38 in VN."}, "notes": ["The spectrum is that of independent particles, without local fields or spin–orbit coupling. The free electrons' damping isn't calculated, but taken as 0.1 eV. The transitions between bands are smeared by 0.1 eV, and their lifetimes, which would smooth peaks and dips, are left out.", "A reflectance is a flat surface's at normal incidence, and the colour is that of its mirror reflection in daylight. They and ε are means over polarisations. The film is free-standing and has that mean ε, and the sunlight is AM1.5G. The sphere is far smaller than the wavelength, and a value for a range is a mean over photon energy.", "The lowest plasmon is taken as the first energy at which ε₁ rises through zero with an ε₂ under 2, or under 5 if that zero is sharp. The strongest peak of energy loss can lie far higher. Over 8 eV ε₁ often grazes zero, so the plasmon can be many eV wide, and another zero could have counted. Its energy hasn't been tested against measurement."], "values": {"unscreened_plasma_energy_of_free_electrons_eV": 2.7, "least_unscreened_plasma_energy_over_polarisations_eV": 2.11, "polarisation_of_plasmon_and_onset": "along a", "lowest_plasmon_eV": 13.52, "interband_onset_eV": null, "reflectance_percent": {"450 nm": 45, "550 nm": 51, "633 nm": 56, "650 nm": 57}, "permittivity_at_633_nm": {"ε1": -3.9, "ε2": 17}, "interband_ε2": {"0.5 eV": 52, "0.75 eV": 49, "1 eV": 36, "1.25 eV": 31, "1.5 eV": 26, "2 eV": 16, "3 eV": 11, "5 eV": 9.1}, "plasmonic_quality_−ε1/ε2_at_633_nm": 0.24, "colour_CIELAB": {"L*": 77, "a*": 2, "b*": 7, "C*": 7}, "sunlight_absorbed_by_an_opaque_piece_percent": 44, "daylight_through_a_10_nm_film_percent": 31, "width_of_hyperbolic_range_eV": 0.0, "absorption_of_a_small_sphere_in_water_um2_per_um3": {"400 to 700 nm": 19, "700 to 1350 nm": 5.3}, "mean_interband_ε2_from_800_to_2500_nm": 38}, "structure": {"cell": {"a": 4.345, "b": 10.495, "c": 14.546}, "sites": [["Y", "4c", 0, 0.1276, 0.25], ["Y", "8f", 0, 0.4064, 0.1079], ["Zn", "4c", 0, 0.8402, 0.25], ["Zn", "8f", 0, 0.1153, 0.0353], ["Ga", "8f", 0, 0.2991, 0.603]], "relaxed_in": "r²SCAN", "starting_structure": "a calculated one from the Alexandria database"}, "ground_state": {"method": "r²SCAN", "program": "dft", "energy_above_hull_meV_per_atom": 44, "magnetic_order": "none"}, "notes_on_the_results": {"notes": ["The free electrons' plasma energy is 2.70 eV (3.2 along a, 2.1 along b and 2.6 along c). The plasmon is given for light polarised along a, where the crystal conducts best. That polarisation's ε₁ first rises through zero at 1.22 eV, but with an ε₂ of 21 that is too damped to count as a plasmon. The lowest zero that is sharp, or has little loss, is the plasmon at 13.52 eV.", "For light polarised along a, the ε₂ of the transitions between bands is already over 1 at 0.3 eV, the lowest energy that is looked at, so no onset is given. A clear window, in which it stays under 1 just above the plasmon, is looked for only where the plasmon lies under 5 eV.", "At 633 nm, by axis, ε is 1.3 + 14i along a, −6.2 + 19i along b and −6.9 + 17i along c. Depending on the polarisation, it reflects 47% along a, 60% along b and 60% along c, a contrast of 14 points by the unrounded values.", "The absorption of a small sphere of it in water has no strong, clear peak between 0.5 and 5 eV, but rises to 60 μm² per μm³ by 5 eV. The sphere's plasmon needs ε₁ near −3.5 and a small ε₂.", "From 1.25 eV to 3.14 eV, ε₁ is negative for one polarisation and positive for another, and that is the widest of several such stretches. But to count as hyperbolic it has to be larger in size than ε₂ in both, and no such range is 0.05 eV wide. Within that stretch it comes nearest at 2.54 eV, where ε is 3.5 + 12i along a, −3.5 + 12i along b and 0.28 + 9.7i along c."]}, "run_times": {"this_property": ["r²SCAN single point with independent-particle optics (16 atoms, 240 k-points, 120-point k-mesh for the optics, 221 bands, k·p interpolation between the k-points): 73 s on 16 vCPUs (AMD EPYC)."]}}